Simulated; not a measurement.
{"formula": "CaLaMgTaO6", "space_group": "Pc", "property": "infrared spectrum", "method": {"name": "r²SCAN, from the harmonic vibrations at Γ and the Born charges", "program": "dft", "known_error": "In our tests of r²SCAN on 200 measured infrared and Raman lines of 41 crystals, half of the frequencies were within 1.6% and nine in ten within 7%, soft ones worst, but no intensity was compared with a measurement."}, "notes": ["By symmetry, the optical modes are 28A′ + 29A″, seen in both Raman and infrared spectra.", "Only a few kinds of bond are examined in naming a mode's motion, so it may also stretch others.", "The lines are at their harmonic, transverse frequencies. Stability away from Γ wasn't calculated. Intensities are areas, averaged over directions and for a mole of the formula as it's written. A relative one has the largest as 100. Brackets give the direction of the field that is absorbed. Only the main shares of the kinetic energy are given.", "The values leave out spin–orbit coupling.", "The remaining notes are on the crystal's structure and ground state.", "In a wide-gap oxide of Ti, V, Nb, Ta, Mo or W, the gap in r²SCAN is typically 0 to 15% below the measured edge of absorption, by our tests."], "caution": "Some of these results are doubtful; see the notes after them.", "structure": {"cell": {"a": 5.54, "b": 5.644, "c": 9.63, "beta": 125.04}, "sites": [["Ca", "2a", 0, 0.2026, 0], ["La", "2a", 0.4777, 0.2885, 0.4974], ["Mg", "2a", 0.2373, 0.2501, 0.7493], ["Ta", "2a", 0.7358, 0.2481, 0.2473], ["O", "2a", 0.0648, 0.0441, 0.2923], ["O", "2a", 0.4036, 0.4478, 0.2035], ["O", "2a", 0.4879, 0.0357, 0.7024], ["O", "2a", 0.5854, 0.2736, 0.0053], ["O", "2a", 0.8976, 0.2211, 0.4927], ["O", "2a", 0.9841, 0.465, 0.7983]], "relaxed_in": "r²SCAN", "starting_structure": "a calculated one from the Materials Project"}, "values": {"infrared_active_lines": 57, "strongest_line_cm-1": 353, "its_intensity_km_per_mol": 681, "total_intensity_km_per_mol": 9642, "highest_polar_longitudinal_frequency_cm-1": 777, "lines": [{"frequency_cm-1": 82, "symmetry": "A″ (∥ b)", "relative_intensity": 0, "raman_active": true, "kinetic_energy": "La 45%, Ta 45%"}, {"frequency_cm-1": 84, "symmetry": "A′ (⊥ b)", "relative_intensity": 0, "raman_active": true, "kinetic_energy": "La 64%, Ta 32%"}, {"frequency_cm-1": 109, "symmetry": "A″ (∥ b)", "relative_intensity": 0, "raman_active": true, "kinetic_energy": "La 73%, Ca 17%"}, {"frequency_cm-1": 125, "symmetry": "A′ (⊥ b)", "relative_intensity": 14, "raman_active": true, "kinetic_energy": "O 40%, Ta 28%, La 15%"}, {"frequency_cm-1": 131, "symmetry": "A′ (⊥ b)", "relative_intensity": 13, "raman_active": true, "kinetic_energy": "O 47%, La 28%, Ca 17%"}, {"frequency_cm-1": 140, "symmetry": "A″ (∥ b)", "relative_intensity": 6, "raman_active": true, "kinetic_energy": "La 40%, Ta 38%"}, {"frequency_cm-1": 146, "symmetry": "A′ (⊥ b)", "relative_intensity": 37, "raman_active": true, "kinetic_energy": "La 63%, Ta 19%"}, {"frequency_cm-1": 151, "symmetry": "A″ (∥ b)", "relative_intensity": 0, "raman_active": true, "kinetic_energy": "Ta 73%"}, {"frequency_cm-1": 153, "symmetry": "A″ (∥ b)", "relative_intensity": 38, "raman_active": true, "kinetic_energy": "La 53%, O 18%, Ta 17%"}, {"frequency_cm-1": 158, "symmetry": "A′ (⊥ b)", "relative_intensity": 57, "raman_active": true, "kinetic_energy": "La 34%, O 26%, Ca 26%"}, {"frequency_cm-1": 159, "symmetry": "A′ (⊥ b)", "relative_intensity": 34, "raman_active": true, "kinetic_energy": "Ca 67%, O 19%"}, {"frequency_cm-1": 168, "symmetry": "A″ (∥ b)", "relative_intensity": 0, "raman_active": true, "kinetic_energy": "O 72%"}, {"frequency_cm-1": 174, "symmetry": "A′ (⊥ b)", "relative_intensity": 0, "raman_active": true, "kinetic_energy": "Ca 53%, O 16%"}, {"frequency_cm-1": 183, "symmetry": "A″ (∥ b)", "relative_intensity": 1, "raman_active": true, "kinetic_energy": "Ca 46%, O 45%"}, {"frequency_cm-1": 188, "symmetry": "A″ (∥ b)", "relative_intensity": 18, "raman_active": true, "kinetic_energy": "Ca 62%, O 23%"}, {"frequency_cm-1": 193, "symmetry": "A″ (∥ b)", "relative_intensity": 0, "raman_active": true, "kinetic_energy": "O 84%"}, {"frequency_cm-1": 219, "symmetry": "A″ (∥ b)", "relative_intensity": 20, "raman_active": true, "kinetic_energy": "Ca 71%, O 23%"}, {"frequency_cm-1": 229, "symmetry": "A′ (⊥ b)", "relative_intensity": 13, "raman_active": true, "kinetic_energy": "Ca 57%, O 33%"}, {"frequency_cm-1": 242, "symmetry": "A″ (∥ b)", "relative_intensity": 52, "raman_active": true, "kinetic_energy": "O 70%, Ta 18%"}, {"frequency_cm-1": 254, "symmetry": "A′ (⊥ b)", "relative_intensity": 75, "raman_active": true, "kinetic_energy": "O 71%"}, {"frequency_cm-1": 262, "symmetry": "A′ (⊥ b)", "relative_intensity": 92, "raman_active": true, "kinetic_energy": "O 69%, Ta 24%"}, {"frequency_cm-1": 264, "symmetry": "A″ (∥ b)", "relative_intensity": 35, "raman_active": true, "kinetic_energy": "O 59%, Mg 23%"}, {"frequency_cm-1": 266, "symmetry": "A″ (∥ b)", "relative_intensity": 55, "raman_active": true, "kinetic_energy": "O 88%"}, {"frequency_cm-1": 266, "symmetry": "A′ (⊥ b)", "relative_intensity": 24, "raman_active": true, "kinetic_energy": "O 85%"}, {"frequency_cm-1": 276, "symmetry": "A′ (⊥ b)", "relative_intensity": 75, "raman_active": true, "kinetic_energy": "O 51%, Ta 25%, Ca 17%"}, {"frequency_cm-1": 296, "symmetry": "A″ (∥ b)", "relative_intensity": 16, "raman_active": true, "kinetic_energy": "O 75%"}, {"frequency_cm-1": 300, "symmetry": "A′ (⊥ b)", "relative_intensity": 12, "raman_active": true, "kinetic_energy": "O 91%"}, {"frequency_cm-1": 313, "symmetry": "A″ (∥ b)", "relative_intensity": 15, "raman_active": true, "kinetic_energy": "O 45%, Mg 41%"}, {"frequency_cm-1": 313, "symmetry": "A′ (⊥ b)", "relative_intensity": 65, "raman_active": true, "kinetic_energy": "O 64%, Mg 25%"}, {"frequency_cm-1": 322, "symmetry": "A″ (∥ b)", "relative_intensity": 22, "raman_active": true, "kinetic_energy": "O 66%, Mg 29%"}, {"frequency_cm-1": 324, "symmetry": "A′ (⊥ b)", "relative_intensity": 59, "raman_active": true, "kinetic_energy": "O 73%, Mg 17%"}, {"frequency_cm-1": 329, "symmetry": "A″ (∥ b)", "relative_intensity": 22, "raman_active": true, "kinetic_energy": "O 54%, Mg 29%"}, {"frequency_cm-1": 353, "symmetry": "A′ (⊥ b)", "relative_intensity": 100, "raman_active": true, "kinetic_energy": "Mg 67%, O 29%", "motion": "stretches Mg–O"}, {"frequency_cm-1": 355, "symmetry": "A″ (∥ b)", "relative_intensity": 59, "raman_active": true, "kinetic_energy": "Mg 85%", "motion": "stretches Mg–O"}, {"frequency_cm-1": 355, "symmetry": "A′ (⊥ b)", "relative_intensity": 68, "raman_active": true, "kinetic_energy": "Mg 61%, O 32%", "motion": "stretches Mg–O"}, {"frequency_cm-1": 362, "symmetry": "A′ (⊥ b)", "relative_intensity": 7, "raman_active": true, "kinetic_energy": "O 93%"}, {"frequency_cm-1": 375, "symmetry": "A′ (⊥ b)", "relative_intensity": 11, "raman_active": true, "kinetic_energy": "Mg 59%, O 37%", "motion": "stretches Mg–O"}, {"frequency_cm-1": 393, "symmetry": "A″ (∥ b)", "relative_intensity": 0, "raman_active": true, "kinetic_energy": "O 95%"}, {"frequency_cm-1": 412, "symmetry": "A″ (∥ b)", "relative_intensity": 5, "raman_active": true, "kinetic_energy": "O 57%, Mg 30%"}, {"frequency_cm-1": 432, "symmetry": "A′ (⊥ b)", "relative_intensity": 3, "raman_active": true, "kinetic_energy": "O 76%"}, {"frequency_cm-1": 440, "symmetry": "A″ (∥ b)", "relative_intensity": 2, "raman_active": true, "kinetic_energy": "O 99%"}, {"frequency_cm-1": 441, "symmetry": "A′ (⊥ b)", "relative_intensity": 5, "raman_active": true, "kinetic_energy": "O 99%"}, {"frequency_cm-1": 447, "symmetry": "A′ (⊥ b)", "relative_intensity": 6, "raman_active": true, "kinetic_energy": "O 99%"}, {"frequency_cm-1": 467, "symmetry": "A″ (∥ b)", "relative_intensity": 0, "raman_active": true, "kinetic_energy": "O 83%"}, {"frequency_cm-1": 498, "symmetry": "A″ (∥ b)", "relative_intensity": 3, "raman_active": true, "kinetic_energy": "O 96%"}, {"frequency_cm-1": 552, "symmetry": "A′ (⊥ b)", "relative_intensity": 8, "raman_active": true, "kinetic_energy": "O 96%", "motion": "stretches Ta–O"}, {"frequency_cm-1": 560, "symmetry": "A′ (⊥ b)", "relative_intensity": 12, "raman_active": true, "kinetic_energy": "O 100%", "motion": "stretches Ta–O"}, {"frequency_cm-1": 560, "symmetry": "A″ (∥ b)", "relative_intensity": 81, "raman_active": true, "kinetic_energy": "O 97%", "motion": "stretches Ta–O"}, {"frequency_cm-1": 568, "symmetry": "A′ (⊥ b)", "relative_intensity": 18, "raman_active": true, "kinetic_energy": "O 99%", "motion": "stretches Ta–O"}, {"frequency_cm-1": 569, "symmetry": "A″ (∥ b)", "relative_intensity": 12, "raman_active": true, "kinetic_energy": "O 99%", "motion": "stretches Ta–O"}, {"frequency_cm-1": 574, "symmetry": "A′ (⊥ b)", "relative_intensity": 66, "raman_active": true, "kinetic_energy": "O 98%", "motion": "stretches Ta–O"}, {"frequency_cm-1": 575, "symmetry": "A″ (∥ b)", "relative_intensity": 0, "raman_active": true, "kinetic_energy": "O 96%", "motion": "stretches Ta–O"}, {"frequency_cm-1": 587, "symmetry": "A′ (⊥ b)", "relative_intensity": 73, "raman_active": true, "kinetic_energy": "O 98%", "motion": "stretches Ta–O"}, {"frequency_cm-1": 597, "symmetry": "A″ (∥ b)", "relative_intensity": 2, "raman_active": true, "kinetic_energy": "O 91%", "motion": "stretches Ta–O"}, {"frequency_cm-1": 683, "symmetry": "A″ (∥ b)", "relative_intensity": 0, "raman_active": true, "kinetic_energy": "O 98%", "motion": "stretches Ta–O and Mg–O"}, {"frequency_cm-1": 767, "symmetry": "A″ (∥ b)", "relative_intensity": 0, "raman_active": true, "kinetic_energy": "O 100%", "motion": "stretches Ta–O"}, {"frequency_cm-1": 777, "symmetry": "A′ (⊥ b)", "relative_intensity": 0, "raman_active": true, "kinetic_energy": "O 100%", "motion": "stretches Ta–O"}]}, "ground_state": {"method": "r²SCAN", "program": "dft", "energy_above_hull_meV_per_atom": 0, "magnetic_order": "none"}, "notes_on_the_results": {"notes": ["The second strongest line, at 262 cm⁻¹, is 92% as strong as the strongest, so a small error could make them change places.", "The Born charges, as means over directions and each element's atoms, are 2.46 for Ca, 4.22 for La, 2.46 for Mg, 5.91 for Ta and −2.51 for O. A line's dipole needn't follow from the mean Born charges, since their principal values run from −3.82 to −1.66 for O."]}, "run_times": {"this_property": ["r²SCAN DFPT Γ-point phonons, permittivity and Born charges with their ground state (20 atoms, 36 k-points, further k-points of its own for the field's response): 63 s on 16 vCPUs (AMD EPYC)."]}}